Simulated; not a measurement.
{"formula": "Ni(NO3)3", "space_group": "Ima2", "property": "a calculation that gave no result", "of": {"calculation": "a vacancy", "settings": {"element": "Ni"}}, "method": {"name": "a vacancy, for the crystal as relaxed in r²SCAN+U (U = 2.4 eV on Ni)", "program": "dft"}, "notes": ["The remaining notes are on the crystal's structure and ground state.", "r²SCAN+U can choose the wrong magnetic order, or give one to a crystal that really has none."], "caution": "The crystal's structure or ground state is in some doubt; see the notes after the results.", "structure": {"cell": {"a": 11.747, "b": 8.186, "c": 8.562}, "sites": [["Ni", "4a", 0, 0, 0], ["N", "4b", 0.25, 0.0018, 0.0025], ["N", "8c", 0.0023, 0.7234, 0.2304], ["O", "4b", 0.25, 0.6445, 0.5151], ["O", "8c", 0.0449, 0.6445, 0.6807], ["O", "8c", 0.0471, 0.6792, 0.3593], ["O", "8c", 0.0711, 0.1472, 0.6645], ["O", "8c", 0.1598, 0.0878, 0.9957]], "relaxed_in": "r²SCAN+U (U = 2.4 eV on Ni)", "starting_structure": "a calculated one from the Alexandria database"}, "ground_state": {"method": "r²SCAN+U", "program": "dft", "energy_above_hull_meV_per_atom": 51, "magnetic_order": "ferromagnetic"}, "notes_on_the_results": {"notes": ["The calculation didn't finish.", "The remaining notes are on the crystal's structure and ground state.", "The crystal's relaxation began in space group Cc with 26 atoms in the primitive cell, and ended within 0.03 Å of the higher symmetry of space group Ima2.", "The crystal comes out as a metal with its U, which suits insulators: a U favours moments, and an order of charges or orbitals that would open a gap can be missed."]}, "run_times": {"this_calculation": ["The learned potential PET-OMat, relaxations of a supercell with a vacancy (103 atoms, 1 defect position): 6.1 min on 16 vCPUs (Intel Xeon).", "r²SCAN+U relaxation in a fixed cell, unfinished (103 atoms, 12 k-points, spin-polarised): 5.0 h on 16 vCPUs (AMD EPYC).", "r²SCAN+U single point, 2 runs (26 atoms, spin-polarised): 38 s (48 k-points) and 6.8 min (384 k-points) on 16 vCPUs (AMD EPYC).", "Together these used 84 vCPU-hours."]}}